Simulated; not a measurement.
{"formula": "HgP2", "space_group": "P-3m1", "property": "orbital make-up of the electronic states", "method": {"name": "r²SCAN+rVV10, with Löwdin's projections of the states", "program": "our DFT code", "known_error": "In our tests on 61 crystals, our DFT code and VASP agreed within 0.05 eV on a centre and 1 point on a share nine times in ten, but another choice of orbitals often changes a share by 10 to 60% of itself, and typically moves a centre by 0.1 eV, or by 0.3 for an early metal's d and 0.7 for a metal's p."}, "notes": ["Our DFT code projects the states on free atoms' orbitals, made orthogonal by Löwdin's method, and our own script averages over energy, so counts and shares are approximate.", "A shell's centre is the mean energy of the middle 80% of its filled states, over all its element's atoms, and its marks are the means around their 10% and 90% points. Its count includes its share of the bonds, so a formally empty shell has one too.", "Energies are from the valence-band top, and states are counted down to −17 eV. A shell may have gaps between its marks, so its centre is a mean and needn't be a level. Weight in a distant band can pull a mark far out, and the centre too.", "The shares of the highest filled and the lowest empty state are means over any states that are degenerate with them. Those within 0.3 eV can differ, since a flatter band nearby can outweigh that state.", "These states are calculated without spin–orbit coupling, which would split Hg 5d."], "caution": "Some of these results are doubtful; see the notes after them.", "values": {"filled_shells": {"Hg 5d": {"electrons_per_atom": 10.0, "centre_eV": -6.1, "lower_mark_eV": -6.7, "upper_mark_eV": -5.6}, "P 3p": {"electrons_per_atom": 3.3, "centre_eV": -4.82, "lower_mark_eV": -11.1, "upper_mark_eV": -1.7}}, "shares_within_0.3_eV_of_the_valence_band_top_percent": {"P 3p": 10, "Hg 5d": 3, "the rest": 87}, "shares_within_0.3_eV_of_the_conduction_band_bottom_percent": {"P 3p": 57, "the rest": 42}, "shares_of_the_highest_filled_state_percent": {"Hg 5d": 1, "the rest": 99}, "shares_of_the_lowest_empty_state_percent": {"P 3p": 40, "the rest": 60}}, "structure": {"cell": {"a": 3.263, "c": 7.433}, "sites": [["Hg", "1a", 0, 0, 0], ["P", "2d", "1/3", "2/3", 0.4174]], "relaxed_in": "r²SCAN+rVV10", "starting_structure": "a calculated one from the Alexandria database"}, "ground_state": {"method": "r²SCAN+rVV10", "program": "our DFT code", "energy_above_hull_meV_per_atom": 43, "magnetic_order": "none"}, "notes_on_the_results": {"notes": ["The rest of the states lies in shells that aren't named, such as most elements' outer s, or in no orbital, as between the atoms. At the valence-band top and conduction-band bottom it is so large that the named shells are a poor description. Most metals' empty p shells aren't projected on, so their neighbours' counts and shares take in part of that weight.", "The remaining notes are on the crystal's structure and ground state.", "Another structure of this formula, one built by analogy with a form of CdP₂, in space group Pna2_1, lies 39 meV per atom below the crystal.", "In r²SCAN+rVV10, a gap as narrow as this crystal's is often half the real one, or less."]}, "run_times": {"this_property": ["Our DFT code, r²SCAN+rVV10 single point with density of states (3 atoms, 400 k-points, 3,200-point k-mesh for the density of states): 11 s on 4 vCPUs (AMD EPYC)."]}}